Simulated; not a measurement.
{"formula": "CaIrO3", "space_group": "R-3c", "property": "orbital make-up of the electronic states", "method": {"name": "r²SCAN, with Löwdin's projections of the states", "program": "our DFT code", "known_error": "In our tests on 61 crystals, our DFT code and VASP agreed within 0.05 eV on a centre and 1 point on a share nine times in ten, but another choice of orbitals often changes a share by 10 to 60% of itself, and typically moves a centre by 0.1 eV, or by 0.3 for an early metal's d and 0.7 for a metal's p."}, "notes": ["Our DFT code projects the states on free atoms' orbitals, made orthogonal by Löwdin's method, and our own script averages over energy, so counts and shares are approximate.", "A shell's centre is the mean energy of the middle 80% of its filled states, over all its element's atoms, and its marks are the means around their 10% and 90% points. Its count includes its share of the bonds, so a formally empty shell has one too.", "What a shell has below the lowest energy that is counted, as in the 2s bands of N, O and F, is left out, so its count can be short.", "Energies are from the Fermi level, and states are counted down to −12 eV. A shell may have gaps between its marks, so its centre is a mean and needn't be a level. Weight in a distant band can pull a mark far out, and the centre too.", "Densities of states are of both spins, and are converged to about 5%, except beside narrow peaks and in dips. Those at the Fermi level are averaged over about 0.1 eV, so beside a steep edge they take in its tail.", "The rest of the states lies in shells that aren't named, such as most elements' outer s, or in no orbital, as between the atoms. Most metals' empty p shells aren't projected on, so their neighbours' counts and shares take in part of that weight.", "The empty d shell of Ca is projected on for the shares, and not for the counts.", "The d shell of Ca is wide enough to take in part of the neighbours' states, so its weight at the Fermi level can be too high.", "These states are calculated without spin–orbit coupling, which would split Ir 5d.", "The remaining notes are on the crystal's structure and ground state.", "Without a U, r²SCAN can turn an insulating oxide or halide with moments into a metal.", "The magnetic orders were compared without spin–orbit coupling, which is strong on Ir, and can change which is lowest.", "r²SCAN can give a metal moments that are too large, or that the real one lacks, and can choose the wrong order."], "caution": "The crystal's structure or ground state is in some doubt; see the notes after the results.", "values": {"filled_shells": {"Ir 5d": {"electrons_per_atom": 6.7, "centre_eV": -3.74, "lower_mark_eV": -7.5, "upper_mark_eV": -0.4}, "O 2p": {"electrons_per_atom": 5.0, "centre_eV": -4.44, "lower_mark_eV": -7.3, "upper_mark_eV": -1.5}}, "states_at_the_fermi_level_per_eV_per_atom": 0.32, "mean_states_per_eV_per_atom_in_ranges_from_the_fermi_level": {"−1.5 to 0 eV": 0.57, "−0.3 to 0 eV": 0.53, "0 to 0.3 eV": 0.29, "0 to 1.5 eV": 0.13}, "shares_at_the_fermi_level_percent": {"Ir 5d": 59, "O 2p": 37, "Ca 3d": 2, "the rest": 3}, "states_at_the_fermi_level_per_eV_per_atom_of_its_element": {"Ca 3d": 0.032, "Ir 5d": 0.92, "O 2p": 0.19}}, "structure": {"cell": {"a": 5.583, "c": 12.789}, "sites": [["Ca", "6a", 0, 0, 0.25], ["Ir", "6b", 0, 0, 0], ["O", "18e", 0.4029, 0, 0.25]], "relaxed_in": "r²SCAN", "starting_structure": "a calculated one from the Open Quantum Materials Database"}, "ground_state": {"method": "r²SCAN", "program": "our DFT code", "energy_above_hull_meV_per_atom": 81, "magnetic_order": "ferromagnetic"}, "notes_on_the_results": {"notes": ["Within 1.5 eV of the Fermi level the density of states, per eV and atom and averaged over about 0.1 eV, is highest (0.80) at −0.35 eV. It stays above half of that from −1.33 to −0.12 eV. Unaveraged, it is under 0.002, as in a gap or a very light band, from about +0.88 to +1.53 eV.", "The remaining notes are on the crystal's structure and ground state.", "The crystal lies 81 meV per atom above another structure of this formula, a measured one (COD 9010357) in space group Cmcm.", "The Ir ions lie on a symmetry axis and, by a rough count from the net moment, may have their d level partly filled, and no run started from a Jahn–Teller distortion that alternates from ion to ion. So r²SCAN could have missed a gap that needs such a distortion, or an order of the orbitals or charges.", "Spin–orbit coupling takes the ground state's density of states at the Fermi level from 0.32 to 0.24 per eV per atom.", "Spin–orbit coupling takes the ground state's largest spin moment from 0.47 to 0.23 μB."]}, "run_times": {"this_property": ["Our DFT code, r²SCAN single point with density of states, 2 runs (10 atoms, 8×8×8 k-mesh, 15×15×15 k-mesh for the density of states, spin-polarised): 19 to 30 s each on 16 vCPUs (AMD EPYC).", "Of these, the runs added for the analysis of the shells (methods run: r²SCAN) used 5.1 vCPU-minutes.", "Of these, the runs added for the analysis of the Fermi level (methods run: r²SCAN) used 8.0 vCPU-minutes.", "A calculation may also rest on runs that weren't added for it."]}}